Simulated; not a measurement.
{"formula": "KNa(OH)2", "space_group": "I4/mcm", "property": "spin–orbit splittings at the band edges", "method": {"name": "r²SCAN with spin–orbit coupling", "program": "dft", "known_error": "In our tests on 11 semiconductors with no atom heavier than tellurium, r²SCAN's split-off energies were typically 5% under the measured ones (in Carrier and Wei, arXiv:cond-mat/0403409), while its gaps are usually too narrow, and its spin splittings have had only one test against measurement (Sakano et al., arXiv:1205.3005)."}, "notes": ["The bands, and so the gap, were made self-consistent with spin–orbit coupling, with no atom moved.", "The crystal has an inversion, which with time reversal keeps every level twofold, so no band's spins are split.", "Coordinates of k are in the reciprocal axes of the conventional cell.", "The remaining notes are on the crystal's structure and ground state.", "The gap in r²SCAN is typically 20 to 30% too narrow, by our tests."], "structure": {"cell": {"a": 6.558, "c": 6.59}, "sites": [["K", "4a", 0, 0, 0.25], ["Na", "4b", 0, 0.5, 0.25], ["O", "8h", 0.168, 0.668, 0], ["H", "8h", 0.2717, 0.7717, 0]], "relaxed_in": "r²SCAN", "starting_structure": "a calculated one, made by putting other elements into a structure from the Materials Project or the Crystallography Open Database and relaxing it with the learned potential PET-OMat"}, "values": {"r²SCAN_gap_without_the_coupling_eV": 4.36, "r²SCAN_gap_with_the_coupling_eV": 4.36, "valence_top_at": "near zone-boundary point k = (0, 0, 1)", "conduction_bottom_at": "Γ", "valence_spin_splitting_meV": 0, "valence_spin_splitting_coefficient_α_eV_Å": 0, "conduction_spin_splitting_meV": 0, "conduction_spin_splitting_coefficient_α_eV_Å": 0}, "ground_state": {"method": "r²SCAN", "program": "dft", "energy_above_hull_meV_per_atom": 15, "magnetic_order": "none"}, "notes_on_the_results": {"notes": ["Without the coupling, the valence edge at the zone-boundary point k = (0, 0, 1) has three levels within 232 meV. With it, the second pair of levels there lies 232 meV lower than the first, and the third 233 meV lower. The closest fit to one threefold level has a split-off energy of 1.3 meV. That doesn't count as a value, since unrelated levels can fit so small an energy by chance.", "Without the coupling, the conduction edge isn't a threefold level that lies clear of the other bands, so it gets no split-off energy."]}, "run_times": {"this_property": ["r²SCAN+SOC single point with band energies (12 atoms, 4×4×4 k-mesh, with a search for the band edges over many further k-points): 7 s on 16 vCPUs (Intel Xeon)."]}}